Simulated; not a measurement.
{"formula": "CaLaAgFeO6", "space_group": "Pc", "property": "orbital make-up of the electronic states", "method": {"name": "r²SCAN+U (U = 2.5 eV on Fe), with Löwdin's projections of the states", "program": "our DFT code", "known_error": "In our tests on eleven compounds of Cr to Ni, VASP's U, which acts on other orbitals than our DFT code's, gave the d states 1 to 9 points more of the valence edge, in one made the lowest empty state another band's, and moved the d states' centre up by up to 0.4 eV and the anion's p down by up to 0.6 in the five where those were compared, while another choice of orbitals often changes a share by 10 to 60% of itself."}, "notes": ["Our DFT code projects the states on free atoms' orbitals, made orthogonal by Löwdin's method, and our own script averages over energy, so counts and shares are approximate.", "A shell's centre is the mean energy of the middle 80% of its filled states, over all its element's atoms, and its marks are the means around their 10% and 90% points. Its count includes its share of the bonds, so a formally empty shell has one too.", "What a shell has below the lowest energy that is counted, as in the 2s bands of N, O and F, is left out, so its count can be short.", "Energies are from the valence-band top, and states are counted down to −12 eV. A shell may have gaps between its marks, so its centre is a mean and needn't be a level. Weight in a distant band can pull a mark far out, and the centre too.", "The U lowers the filled states of the shell that it acts on and raises the empty ones, so these figures depend on its size.", "The shares of the highest filled and the lowest empty state are means over any states that are degenerate with them. Those within 0.3 eV can differ, since a flatter band nearby can outweigh that state.", "The rest of the states lies in shells that aren't named, such as most elements' outer s, or in no orbital, as between the atoms. Most metals' empty p shells aren't projected on, so their neighbours' counts and shares take in part of that weight.", "The empty d shell of Ca is projected on for the shares, and not for the counts.", "The d shells of Ca and La are wide enough to take in part of the neighbours' states, so their weight in the filled states can be too high.", "The f shell of La is empty in the free atom, so its count is mixed in from other states, and its weight in the filled states depends much on the projection.", "The remaining notes are on the crystal's structure and ground state.", "In our tests on oxides, the gap in r²SCAN with a U missed measured ones by 0.5 eV on average, and was about as often too wide as too narrow.", "r²SCAN+U can choose the wrong magnetic order, or give one to a crystal that really has none."], "caution": "The crystal's structure or ground state is in some doubt; see the notes after the results.", "structure": {"cell": {"a": 5.464, "b": 6.32, "c": 9.295, "beta": 127.08}, "sites": [["Ag", "2a", 0, 0.2298, 0], ["Ca", "2a", 0.2656, 0.1642, 0.7504], ["La", "2a", 0.7301, 0.3484, 0.2519], ["Fe", "2a", 0.4927, 0.2127, 0.5092], ["O", "2a", 0.1526, 0.2025, 0.2601], ["O", "2a", 0.2756, 0.389, 0.5472], ["O", "2a", 0.37, 0.0582, 0.0564], ["O", "2a", 0.6566, 0.4113, 0.9512], ["O", "2a", 0.7353, 0.1038, 0.459], ["O", "2a", 0.8583, 0.276, 0.7453]], "relaxed_in": "r²SCAN+U (U = 2.5 eV on Fe)", "starting_structure": "a calculated one from the Materials Project"}, "values": {"filled_shells": {"Ag 4d": {"electrons_per_atom": 9.1, "centre_eV": -4.08, "lower_mark_eV": -5.6, "upper_mark_eV": -1.1}, "La 5d": {"electrons_per_atom": 1.1, "centre_eV": -2.64, "lower_mark_eV": -5.0, "upper_mark_eV": -0.9}, "La 4f": {"electrons_per_atom": 0.2, "centre_eV": -1.62, "lower_mark_eV": -3.9, "upper_mark_eV": -0.4}, "Fe 3d": {"electrons_per_atom": 5.7, "centre_eV": -5.2, "lower_mark_eV": -6.6, "upper_mark_eV": -1.6}, "O 2p": {"electrons_per_atom": 5.0, "centre_eV": -2.09, "lower_mark_eV": -5.0, "upper_mark_eV": -0.5}}, "shares_within_0.3_eV_of_the_valence_band_top_percent": {"O 2p": 79, "Ag 4d": 11, "Fe 3d": 4, "La 5d": 1, "Ca 3d": 1, "La 4f": 1, "the rest": 3}, "shares_within_0.3_eV_of_the_conduction_band_bottom_percent": {"O 2p": 55, "Ag 4d": 20, "Fe 3d": 14, "La 5d": 2, "Ca 3d": 1, "the rest": 7}, "shares_of_the_highest_filled_state_percent": {"O 2p": 78, "Ag 4d": 12, "Fe 3d": 5, "Ca 3d": 1, "La 4f": 1, "La 5d": 1, "the rest": 3}, "shares_of_the_lowest_empty_state_percent": {"O 2p": 53, "Ag 4d": 20, "Fe 3d": 15, "La 5d": 2, "Ca 3d": 1, "the rest": 8}}, "ground_state": {"method": "r²SCAN+U", "program": "our DFT code", "energy_above_hull_meV_per_atom": 81, "magnetic_order": "antiferromagnetic"}, "notes_on_the_results": {"notes": ["The remaining notes are on the crystal's structure and ground state.", "The electrons with a U may settle in several states, and this is the lowest that a search found in this cell."]}, "run_times": {"this_property": ["Our DFT code, r²SCAN+U single point with density of states, 2 runs (40 atoms, 80 k-points, 441-point k-mesh for the density of states, spin-polarised): 6.6 to 7.8 min each on 16 vCPUs (AMD EPYC).", "Of these, the runs added for the analysis of the shells (methods run: r²SCAN+U) used 1.8 vCPU-hours.", "Of these, the runs added for the analysis of the band edges (methods run: r²SCAN+U) used 2.1 vCPU-hours.", "A calculation may also rest on runs that weren't added for it."]}}